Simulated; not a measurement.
{"formula": "In3AlO6", "space_group": "R-3", "property": "dielectric response", "method": {"name": "r²SCAN perturbation theory, at 0 K", "program": "dft", "known_error": "In our tests against measurements, in r²SCAN, electronic permittivities of main-group and closed-shell compounds were typically 4% too high (65 crystals), and static ones under 20 were 4% off (85, mostly measured at room temperature)."}, "notes": ["The indices and the reflectance, at normal incidence, hold well below the gap and above the vibrations, and the polarisability is by Clausius and Mossotti's relation. A single permittivity is a mean over directions, and the single index and the reflectance follow from the mean electronic permittivity. The principal indices are listed lowest first, and the birefringence is their spread.", "Tensors have x along a and y in the plane of a and b, and a Born tensor is that of the atom at its site's listed position, with a row for each direction of the field. An element's sites are numbered in the structure's order.", "The listed frequencies are harmonic, at Γ and transverse, with each degenerate set given once. Stability away from Γ wasn't calculated.", "The remaining notes are on the crystal's structure and ground state.", "The gap of an oxide of Zn, Cd, In or tetravalent Sn in r²SCAN is often half the real one."], "values": {"static_permittivity": 10.7, "electronic_permittivity": 4.0, "ionic_permittivity": 6.72, "refractive_index": 2.0, "principal_refractive_indices": [1.982, 2.007, 2.007], "birefringence": 0.025, "reflectance_below_the_gap": 0.111, "electronic_polarisability_Å3_per_formula_unit": 14.1, "static_permittivity_tensor": [[11.1, 0, 0], [0, 11.1, 0], [0, 0, 10.0]], "electronic_permittivity_tensor": [[4.03, 0, 0], [0, 4.03, 0], [0, 0, 3.93]], "born_charges_e": [{"site": "In", "mean": 3.26, "tensor": [[3.41, 0.06, 0.05], [0.06, 3.22, 0.15], [0.15, -0.15, 3.15]]}, {"site": "Al1", "mean": 3.12, "tensor": [[2.92, -0.05, 0], [0.05, 2.92, 0], [0, 0, 3.51]]}, {"site": "Al2", "mean": 3.1, "tensor": [[3.37, 0.11, 0], [-0.11, 3.37, 0], [0, 0, 2.56]]}, {"site": "O1", "mean": -2.14, "tensor": [[-2.03, -0.03, 0.03], [-0.01, -2.03, 0.19], [0, 0.25, -2.36]]}, {"site": "O2", "mean": -2.16, "tensor": [[-2.31, 0.04, -0.08], [0.03, -2.35, 0.25], [-0.12, 0.13, -1.8]]}], "infrared_active_frequencies_cm-1": [114, 120, 167, 186, 294, 302, 316, 338, 360, 367, 414, 417, 445, 448, 474, 496, 538, 564, 627, 642], "permittivity_that_each_adds": [0.02, 0.05, 0.06, 0.07, 1.72, 0.62, 0.23, 0.59, 0.22, 0.0, 0.2, 0.13, 1.46, 0.11, 0.76, 0.35, 0.03, 0.03, 0.03, 0.03], "other_optical_frequencies_cm-1": [140, 144, 153, 183, 214, 244, 280, 314, 317, 376, 428, 462, 473, 500, 559, 602, 671, 689], "highest_polar_longitudinal_frequency_cm-1": 685}, "structure": {"cell": {"a": 8.849, "c": 10.463}, "sites": [["In", "18f", 0.0422, 0.2669, 0.2066], ["Al", "3a", 0, 0, 0], ["Al", "3b", 0, 0, 0.5], ["O", "18f", 0.0247, 0.1979, 0.4031], ["O", "18f", 0.0266, 0.1829, 0.8878]], "relaxed_in": "r²SCAN", "starting_structure": "a calculated one from the Alexandria database"}, "ground_state": {"method": "r²SCAN", "program": "dft", "energy_above_hull_meV_per_atom": 25, "magnetic_order": "none"}, "notes_on_the_results": {"notes": ["Of the 6.72 that the ions add to the mean permittivity, 1.72 comes from the vibration at 294 cm⁻¹ (kinetic energy 62% O, 20% In and 18% Al), 1.46 from that at 445 cm⁻¹ (65% Al and 32% O) and 0.76 from that at 474 cm⁻¹ (61% O and 35% Al). The polar vibrations' mean frequency, weighted by what each adds and taken over inverse squares, is 348 cm⁻¹. That leaves out those under 167 cm⁻¹, which together add only 0.07.", "The lowest optical vibration's kinetic energy is 88% In and 10% O, and the highest one's 99% O.", "The structure's symmetry forbids piezoelectricity."]}, "run_times": {"this_property": ["r²SCAN DFPT Γ-point phonons, permittivity and Born charges with their ground state (20 atoms, 81 k-points, 200-point k-mesh for the field's response in a reduced basis): 13 min on 16 vCPUs (Intel Xeon)."]}}